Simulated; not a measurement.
{"formula": "Cs3VS4", "space_group": "Pnma", "property": "spin–orbit splittings at the band edges", "method": {"name": "r²SCAN with spin–orbit coupling", "program": "dft", "known_error": "In our tests on 11 semiconductors with no atom heavier than tellurium, r²SCAN's split-off energies were typically 5% under the measured ones (in Carrier and Wei, arXiv:cond-mat/0403409), while its gaps are usually too narrow, and its spin splittings have had only one test against measurement (Sakano et al., arXiv:1205.3005)."}, "notes": ["The bands, and so the gap, were made self-consistent with spin–orbit coupling, with no atom moved.", "The crystal has an inversion, which with time reversal keeps every level twofold, so no band's spins are split.", "Coordinates of k are in the reciprocal axes of the conventional cell.", "The remaining notes are on the crystal's structure and ground state.", "The gap in r²SCAN+rVV10 is typically 20 to 30% too narrow, by our tests."], "values": {"r²SCAN_gap_without_the_coupling_eV": 2.13, "r²SCAN_gap_with_the_coupling_eV": 2.12, "valence_top_at": "near k = (0, 0, 0.33)", "conduction_bottom_at": "Γ", "valence_spin_splitting_meV": 0, "valence_spin_splitting_coefficient_α_eV_Å": 0, "conduction_spin_splitting_meV": 0, "conduction_spin_splitting_coefficient_α_eV_Å": 0}, "structure": {"cell": {"a": 9.702, "b": 11.416, "c": 9.687}, "sites": [["Cs", "4c", 0.1523, 0.25, 0.0913], ["Cs", "8d", 0.0425, 0.5387, 0.2926], ["V", "4c", 0.2231, 0.25, 0.5193], ["S", "4c", 0.0167, 0.25, 0.4362], ["S", "4c", 0.2122, 0.25, 0.7404], ["S", "8d", 0.1716, 0.5943, 0.9537]], "relaxed_in": "r²SCAN+rVV10", "starting_structure": "a measured one from the Crystallography Open Database"}, "ground_state": {"method": "r²SCAN+rVV10", "program": "dft", "energy_above_hull_meV_per_atom": 0, "magnetic_order": "none"}, "notes_on_the_results": {"notes": ["Without the coupling, neither edge is a threefold level that lies clear of the other bands, so no split-off energy is given."]}, "run_times": {"this_property": ["r²SCAN single point (32 atoms, 8 k-points): 15 s on 4 vCPUs (AMD EPYC).", "r²SCAN single point (32 atoms, 36 k-points): 18 s on 16 vCPUs (AMD EPYC).", "r²SCAN single point with band energies, 2 runs (32 atoms, 8 k-points): 16 s (bands at 15 k-points) and 54 s (bands at 47 k-points) on 16 vCPUs (AMD EPYC).", "r²SCAN+SOC single point with band energies (32 atoms, 8 k-points, with a search for the band edges over many further k-points): 47 s on 16 vCPUs (AMD EPYC).", "Together these used 37 vCPU-minutes."]}}